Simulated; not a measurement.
{"formula": "CaBi2PdO6", "space_group": "R3", "property": "large polarons", "method": {"name": "r²SCAN, by Fröhlich's model and Feynman's solution of it, from the band masses, the Born charges and the vibrations at Γ", "program": "dft", "known_error": "In our tests on six simple semiconductors and halides, the electrons' coupling lay within 20% of the value that follows from measurements in five (listed by Devreese, arXiv:cond-mat/0004497) and was half of it in CuCl (whose measured phonon we took from memory), and holes, edges of d or f bands and compounds of Pb, Bi or Po weren't tested."}, "notes": ["Spin–orbit coupling is left out. Where an edge is made of the levels of Bi, other than s levels, it can change that carrier's mass severalfold, and the other values change with the mass.", "Masses are in electron masses, at the polar phonons' energy from each band edge, and α is the Fröhlich coupling. The model leaves out short-range forces, which can trap a carrier whatever its α.", "Here k is in the reciprocal vectors of the cell that is given.", "The remaining notes are on the crystal's structure and ground state.", "In our tests on compounds of Rh, Ir, Pd, Pt or Au with oxygen or a halogen, the gap in r²SCAN was typically 30 to 50% narrower than HSE06's, which may itself be too wide."], "caution": "Some of these results are doubtful; see the notes after them.", "structure": {"cell": {"a": 5.8, "c": 14.47}, "sites": [["Ca", "3a", 0, 0, 0], ["Bi", "3a", 0, 0, 0.2189], ["Bi", "3a", 0, 0, 0.7254], ["Pd", "3a", 0, 0, 0.5151], ["O", "9b", 0.0062, 0.4121, 0.7779], ["O", "9b", 0.0457, 0.7636, 0.602]], "relaxed_in": "r²SCAN", "starting_structure": "a calculated one from the Alexandria database"}, "values": {"electron_frohlich_coupling": 2.43, "electron_polaron_binding_meV": 102, "electron_polaron_mass_m_e": 1.7, "hole_frohlich_coupling": 3.28, "hole_polaron_binding_meV": 138, "hole_polaron_mass_m_e": 3.9, "mean_longitudinal_polar_phonon_meV": 40}, "ground_state": {"method": "r²SCAN", "program": "dft", "energy_above_hull_meV_per_atom": 58, "magnetic_order": "none"}, "notes_on_the_results": {"notes": ["ε∞ is 6.76 and ε₀ is 40.8, and 1/ε∞ − 1/ε₀, as a mean over directions, is 0.123. The longitudinal polar modes that screen most lie between 22 and 80 meV. One mean stands for them only roughly.", "Electrons, at the zone-boundary point k = (0, 0.5, 1): the conductivity mass is 1.0, and α uses ⟨√m⟩² = 1.1. Summed over the polar modes, α is 2.43, and with a mean phonon of 40 meV the length √(ħ/2mω) is 9.4 Å. The polaron is bound by 102 meV, and its mass is 1.7.", "Holes, at the zone-boundary point k = (0, 0, 1.5): the conductivity mass is 1.9, and α uses ⟨√m⟩² = 1.9. Summed over the polar modes, α is 3.28, and with a mean phonon of 40 meV the length √(ħ/2mω) is 7.0 Å. The polaron is bound by 138 meV, and its mass is 3.9.", "With so narrow a calculated gap, ε∞ and a light band's mass can be far off, and the polarons' values with them."]}, "run_times": {"this_property": ["r²SCAN DFPT Γ-point phonons, permittivity and Born charges with their ground state (10 atoms, 5×5×5 k-mesh, further k-points of its own for the field's response): 28 s on 16 vCPUs (AMD EPYC).", "r²SCAN single point with band energies (10 atoms, 4×4×4 k-mesh, bands at 189 k-points): 8 s on 16 vCPUs (AMD EPYC).", "r²SCAN single point with band energies (10 atoms, 4×4×4 k-mesh, bands at 77 k-points): 30 s on 4 vCPUs (Intel Xeon).", "Together these used 12 vCPU-minutes."]}}